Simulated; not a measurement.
{"formula": "CdZnSeS", "space_group": "P3m1", "property": "spontaneous polarisation and its reversal", "method": {"name": "r²SCAN, by the Berry phase along a path from a relaxed non-polar structure, at 0 K", "program": "The DFT code, with our own scripts for that structure, the path, the branch and the barrier", "known_error": "In our tests on 22 ferroelectric phases, the polarisation at 0 K was typically 28% from the one measured at finite temperature and usually too high, by half or more in all five with barriers under 5 meV per atom. At worst it was 6.6 times the measured one in SrBi₂Ta₂O₉ and 3.5 times in Sn₂P₂S₆, or 1.9 and 2.3 times other published values, which we took up only after seeing those misses. No measurement tests the barrier or the field."}, "notes": ["The polarisation is the change from the reference, a non-polar structure halfway to the reversed crystal, on the one branch that the Berry phase follows over 6 points of a path from there to the crystal, which are interpolated and not relaxed. It is the charge that this route carries, and one that moves other atoms, or turns whole molecules, can give another size or the opposite sign.", "The reference was relaxed with its symmetry held, and is given with its own axes, origin and order of sites.", "The shifts of the crystal's sites run from the reference to the crystal, and are measured from the mean of the S atoms.", "The reference is the top of the path. Another route could be easier.", "The ideal field comes from the path's steepest slope of the energy against the polarisation, with the whole crystal turning over at once. Real crystals switch at far lower fields, by moving the walls between domains, if they don't break down first.", "The search went on to far references, which take a large shear, or a shift of over 1.2 Å for some atom or 0.56 Å as a root mean square.", "The remaining notes are on the crystal's structure and ground state.", "The gap in r²SCAN is typically 20 to 30% too narrow, by our tests."], "structure": {"cell": {"a": 4.074, "c": 6.691}, "sites": [["Cd", "1a", 0, 0, 0], ["Zn", "1b", "1/3", "2/3", 0.4852], ["Se", "1a", 0, 0, 0.6043], ["S", "1b", "1/3", "2/3", 0.1374]], "relaxed_in": "r²SCAN", "starting_structure": "a calculated one from the Open Quantum Materials Database"}, "values": {"spontaneous_polarisation_μC_per_cm2": 57.1, "switching_barrier_upper_bound_meV_per_atom": 168, "polar_well_depth_upper_bound_meV_per_atom": 168, "ideal_switching_field_upper_bound_MV_per_cm": 33.7, "its_components_along_the_axes_μC_per_cm2": {"c": -57.1}, "quanta_between_branches_μC_per_cm2": {"c": 111}, "shifts_along_the_polarisation_Å": {"Cd": 0.92, "Zn": 1.02, "Se": 0.22, "S": 0.0}, "reference_band_gap_eV": 0.98, "reference_energy_above_the_crystal_meV_per_atom": 168, "reference_structure": {"space_group": "P-6m2", "cell": {"a": 4.278, "c": 5.989}, "sites": [["Cd", "1a", 0, 0, 0], ["Zn", "1d", "1/3", "2/3", 0.5], ["Se", "1b", 0, 0, 0.5], ["S", "1c", "1/3", "2/3", 0]]}}, "ground_state": {"method": "r²SCAN", "program": "dft", "energy_above_hull_meV_per_atom": 41, "magnetic_order": "none"}, "notes_on_the_results": {"notes": ["The path has a gap at every point that was calculated.", "A far one, in space group P4/mmm, lies 236 meV per atom above the crystal. It gives no polarisation, since it has no gap, or one under 0.15 eV, in r²SCAN (whose gaps are usually too narrow)."]}, "run_times": {"this_property": ["r²SCAN relaxation, 4 runs (4 atoms): from 9 s (245 k-points, 5 steps) to 11 s (144 k-points, 7 steps) on 4 vCPUs (AMD EPYC), summing to 40 s.", "r²SCAN relaxation (4 atoms, 2,592 k-points, 4 steps): 12 s on 16 vCPUs (AMD EPYC).", "r²SCAN single point (4 atoms, 567 k-points): 8 s on 4 vCPUs (AMD EPYC).", "r²SCAN single point with band energies, 2 runs (4 atoms, 384 k-points): 10 s (bands at 19 k-points) and 16 s (bands at 129 k-points) on 4 vCPUs (AMD EPYC).", "r²SCAN single point with Berry-phase polarisation, 6 runs (4 atoms, 968 k-points): 32 to 41 s each on 4 vCPUs (AMD EPYC), summing to 3.7 min.", "Together these used 23 vCPU-minutes."]}}